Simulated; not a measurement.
{"formula": "BaCuZn3", "space_group": "Cmcm", "property": "electric field gradients and quadrupole couplings", "method": {"name": "r²SCAN", "program": "dft", "known_error": "In our tests on 74 crystals, 83 quadrupole couplings of various elements lay typically 10% from the measured ones, and within 25% four times in five, though small ones can be far off."}, "notes": ["The gradients are for atoms at rest. Vzz is the tensor's principal value of largest size. A coupling is the size of eQVzz/h, for the isotope's tabulated quadrupole moment Q (Stone, IAEA, INDC(NDS)-0833, 2021). A site's number counts its element's sites in the structure's order."], "caution": "Some of these results are doubtful; see the notes after them.", "structure": {"cell": {"a": 6.617, "b": 11.741, "c": 5.082}, "sites": [["Ba", "4c", 0, 0.3975, 0.25], ["Cu", "4a", 0, 0, 0], ["Zn", "4c", 0, 0.8029, 0.25], ["Zn", "8g", 0.1989, 0.1485, 0.25]], "relaxed_in": "r²SCAN", "starting_structure": "a calculated one from the Alexandria database"}, "values": {"sites": {"Ba": {"Vzz_1e21_V_per_m2": -12.5, "asymmetry": 0.21, "isotope": "137Ba", "quadrupole_coupling_size_MHz": 71.4, "highest_NQR_line_MHz": 36.0}, "Cu": {"Vzz_1e21_V_per_m2": -3.65, "asymmetry": 0.02, "Vzz_axis": "along c (towards a neighbouring Cu)", "isotope": "63Cu", "quadrupole_coupling_size_MHz": 19.4, "highest_NQR_line_MHz": 9.71}, "Zn1": {"Vzz_1e21_V_per_m2": -2.57, "asymmetry": 0.11, "isotope": "67Zn", "quadrupole_coupling_size_MHz": 7.58, "highest_NQR_line_MHz": 2.27}, "Zn2": {"Vzz_1e21_V_per_m2": -5.57, "asymmetry": 0.51, "isotope": "67Zn", "quadrupole_coupling_size_MHz": 16.4, "highest_NQR_line_MHz": 4.71}}}, "ground_state": {"method": "r²SCAN", "program": "dft", "energy_above_hull_meV_per_atom": 79, "magnetic_order": "none"}, "notes_on_the_results": {"notes": ["Among the atoms of Cu, Vzz lies along 2 different directions.", "By Löwdin's projections, Cu's d orbitals hold 9.80 electrons, and dxy + dx²−y² − (dxz + dyz)/2 − dz² is 0.00, with z along the axis of Vzz. These counts move charge from anions to cations, so they compare only between sites with like neighbours, and to about 0.03 electron. A positive imbalance makes Vzz more positive, but uneven p orbitals, which aren't counted, often outweigh it.", "At Ba, Zn1 and Zn2, a coarser mesh of k-points may change the gradient by up to a quarter, or by 0.04 × 10²¹ V/m² where it is small."]}, "run_times": {"this_property": ["r²SCAN single point with electric field gradients, 2 runs (10 atoms): 20 s (960 k-points) and 28 s (2,080 k-points) on 16 vCPUs (AMD EPYC).", "r²SCAN single point (10 atoms, 420 k-points): 34 s on 4 vCPUs (AMD EPYC).", "Together these used 15 vCPU-minutes."]}}